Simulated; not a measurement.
{"formula": "Sc6PS4", "space_group": "Cmcm", "property": "optical response and colour of a metal", "method": {"name": "r²SCAN", "program": "dft", "known_error": "In our tests on 21 metals, its reflectance near 633 nm missed the measured one by 4 percentage points in the median, but by 19 to 28 in copper, TiN and AuAl₂, and in an earlier test by 38 in VN."}, "notes": ["The spectrum is that of independent particles, without local fields or spin–orbit coupling. The free electrons' damping isn't calculated, but taken as 0.1 eV. The transitions between bands are smeared by 0.1 eV, and their lifetimes, which would smooth peaks and dips, are left out.", "A reflectance is a flat surface's at normal incidence, and the colour is that of its mirror reflection in daylight. They and ε are means over polarisations. The film is free-standing and has that mean ε, and the sunlight is AM1.5G. The sphere is far smaller than the wavelength, and a value for a range is a mean over photon energy.", "The lowest plasmon is taken as the first energy at which ε₁ rises through zero with an ε₂ under 2, or under 5 if that zero is sharp. The strongest peak of energy loss can lie far higher. Over 8 eV ε₁ often grazes zero, so the plasmon can be many eV wide, and another zero could have counted. Its energy hasn't been tested against measurement."], "values": {"unscreened_plasma_energy_of_free_electrons_eV": 2.28, "least_unscreened_plasma_energy_over_polarisations_eV": 2.12, "polarisation_of_plasmon_and_onset": "along a", "lowest_plasmon_eV": 18.58, "interband_onset_eV": null, "reflectance_percent": {"450 nm": 32, "550 nm": 48, "633 nm": 55, "650 nm": 55}, "permittivity_at_633_nm": {"ε1": -5.2, "ε2": 10}, "interband_ε2": {"0.5 eV": 64, "0.75 eV": 45, "1 eV": 36, "1.25 eV": 23, "1.5 eV": 14, "2 eV": 9.6, "3 eV": 3.8, "5 eV": 6.1}, "plasmonic_quality_−ε1/ε2_at_633_nm": 0.51, "colour_CIELAB": {"L*": 75, "a*": 2, "b*": 20, "C*": 20}, "sunlight_absorbed_by_an_opaque_piece_percent": 45, "daylight_through_a_10_nm_film_percent": 51, "width_of_hyperbolic_range_eV": 0.0, "absorption_of_a_small_sphere_in_water_um2_per_um3": {"400 to 700 nm": 34, "700 to 1350 nm": 7.6}, "mean_interband_ε2_from_800_to_2500_nm": 34}, "structure": {"cell": {"a": 3.647, "b": 11.981, "c": 18.332}, "sites": [["Sc", "4a", 0, 0, 0], ["Sc", "4c", 0, 0.1719, 0.25], ["Sc", "8f", 0, 0.2709, 0.5964], ["Sc", "8f", 0, 0.4451, 0.1667], ["P", "4c", 0, 0.8274, 0.25], ["S", "8f", 0, 0.0846, 0.1269], ["S", "8f", 0, 0.3584, 0.0394]], "relaxed_in": "r²SCAN", "starting_structure": "a calculated one from the Alexandria database"}, "ground_state": {"method": "r²SCAN", "program": "dft", "energy_above_hull_meV_per_atom": 30, "magnetic_order": "none"}, "notes_on_the_results": {"notes": ["The free electrons' plasma energy is 2.28 eV (2.4 along a, 2.3 along b and 2.1 along c). The plasmon is given for light polarised along a, where the crystal conducts best. That polarisation's ε₁ first rises through zero at 2.33 eV, but with an ε₂ of 5.8 that is too damped to count as a plasmon. The lowest zero that is sharp, or has little loss, is the plasmon at 18.58 eV. By axis, the lowest plasmons are: none under 8 eV (a zero at 2.33 eV is too damped) along a, none under 8 eV (a zero at 2.64 eV is too damped) along b and 2.90 eV along c.", "Up to 8 eV, the mean ε₂ of the transitions between bands has a local peak of 7.1 at 6.2 eV. For light polarised along a, the ε₂ of the transitions between bands is already over 1 at 0.3 eV, the lowest energy that is looked at, so no onset is given. A clear window, in which it stays under 1 just above the plasmon, is looked for only where the plasmon lies under 5 eV.", "At 633 nm, depending on the polarisation, it reflects 51% along a, 56% along b and 60% along c, a contrast of 9 points.", "Between 0.5 and 5 eV, a small sphere of it in water absorbs with its most prominent peak at 2.76 eV, where its cross-section for each volume is 43 μm² per μm³ and ε is −1.2 + 3.9i for the polarisation that absorbs most. The sphere's plasmon needs ε₁ near −3.5 and a small ε₂.", "From 7.08 eV to 7.67 eV, ε₁ is negative for one polarisation and positive for another, and that is the widest of several such stretches. But to count as hyperbolic it has to be larger in size than ε₂ in both, and no such range is 0.05 eV wide. Within that stretch it comes nearest at 7.47 eV, where ε is −0.66 + 6.0i along a, −0.97 + 6.5i along b and 0.88 + 6.1i along c."]}, "run_times": {"this_property": ["r²SCAN single point with independent-particle optics (22 atoms, 160 k-points, 273 bands, k·p interpolation between the k-points): 99 s on 16 vCPUs (AMD EPYC)."]}}